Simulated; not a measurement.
{"formula": "La2Mg7", "space_group": "R-3m", "property": "electric field gradients and quadrupole couplings", "method": {"name": "r²SCAN", "program": "dft", "known_error": "In our tests on 74 crystals, 83 quadrupole couplings of various elements lay typically 10% from the measured ones, and within 25% four times in five, though small ones can be far off."}, "notes": ["The gradients are for atoms at rest. Vzz is the tensor's principal value of largest size. A coupling is the size of eQVzz/h, for the isotope's tabulated quadrupole moment Q (Stone, IAEA, INDC(NDS)-0833, 2021). A site's number counts its element's sites in the structure's order."], "caution": "Some of these results are doubtful; see the notes after them.", "values": {"sites": {"La1": {"Vzz_1e21_V_per_m2": -6.61, "asymmetry": 0.0, "Vzz_axis": "along c", "isotope": "139La", "quadrupole_coupling_size_MHz": 32.9, "highest_NQR_line_MHz": 7.05}, "La2": {"Vzz_1e21_V_per_m2": -1.64, "asymmetry": 0.0, "Vzz_axis": "along c", "isotope": "139La", "quadrupole_coupling_size_MHz": 8.15, "highest_NQR_line_MHz": 1.75}, "Mg1": {"Vzz_1e21_V_per_m2": 0.65, "asymmetry": 0.0, "isotope": "25Mg", "quadrupole_coupling_size_MHz": 3.12, "highest_NQR_line_MHz": 0.937}, "Mg2": {"Vzz_1e21_V_per_m2": -0.68, "asymmetry": 0.0, "isotope": "25Mg", "quadrupole_coupling_size_MHz": 3.29, "highest_NQR_line_MHz": 0.986}, "Mg3": {"Vzz_1e21_V_per_m2": -0.56, "asymmetry": 0.0, "isotope": "25Mg", "quadrupole_coupling_size_MHz": 2.68, "highest_NQR_line_MHz": 0.804}, "Mg4": {"Vzz_1e21_V_per_m2": -0.12, "asymmetry": 0.31, "isotope": "25Mg", "quadrupole_coupling_size_MHz": 0.596, "highest_NQR_line_MHz": 0.175}, "Mg5": {"Vzz_1e21_V_per_m2": -0.35, "asymmetry": 0.08, "isotope": "25Mg", "quadrupole_coupling_size_MHz": 1.7, "highest_NQR_line_MHz": 0.508}}}, "structure": {"cell": {"a": 6.12, "c": 45.019}, "sites": [["La", "6c", 0, 0, 0.3473], ["La", "6c", 0, 0, 0.4472], ["Mg", "3a", 0, 0, 0], ["Mg", "6c", 0, 0, 0.1111], ["Mg", "6c", 0, 0, 0.2216], ["Mg", "9d", 0.5, 0, 0.5], ["Mg", "18h", 0.1656, 0.8344, 0.723]], "relaxed_in": "r²SCAN", "starting_structure": "a calculated one from the Alexandria database"}, "ground_state": {"method": "r²SCAN", "program": "dft", "energy_above_hull_meV_per_atom": 40, "magnetic_order": "none"}, "notes_on_the_results": {"notes": ["At Mg1, Mg2, Mg3, Mg4 and Mg5, a coarser mesh of k-points may change the gradient by up to a quarter, or by 0.04 × 10²¹ V/m² where it is small."]}, "run_times": {"this_property": ["r²SCAN single point with electric field gradients, 2 runs (18 atoms): 13 s (242 k-points) and 24 s (512 k-points) on 16 vCPUs (AMD EPYC)."]}}